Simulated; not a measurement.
{"formula": "MgNiSb", "space_group": "F-43m", "property": "Raman spectrum", "method": {"name": "harmonic modes at Γ, from force constants by perturbation theory in r²SCAN", "program": "The DFT code, with our own scripts for the modes and their symmetries", "known_error": "In our tests on 8 metals, half of 23 measured Raman lines were met within 2.1%, but three were 13 to 15% off."}, "notes": ["Only a few kinds of bond are examined in naming a mode's motion, so it may also stretch others.", "The lines' areas aren't calculated.", "The k-points can move a metal's low modes far: in our tests a denser mesh raised one by half in one metal, and made a large imaginary one real in another.", "The values leave out spin–orbit coupling."], "caution": "Some of these results are doubtful; see the notes after them.", "values": {"lines_allowed_by_symmetry": 2, "strongest_line_cm-1": null, "strongest_line_percent_of_area": null, "strongest_line_efficiency_1e-9_per_cm_per_sr": null, "total_efficiency_1e-9_per_cm_per_sr": null, "lines": [{"frequency_cm-1": 176, "symmetry": "T2", "kinetic_energy_and_motion": "Ni 57%, Sb 38%; stretches Ni–Sb"}, {"frequency_cm-1": 255, "symmetry": "T2", "kinetic_energy_and_motion": "Mg 83%"}], "optical_modes_by_where_symmetry_allows_them": {"Raman and infrared": "2T2"}}, "structure": {"cell": {"a": 6.033}, "sites": [["Mg", "4a", 0, 0, 0], ["Ni", "4c", 0.25, 0.25, 0.25], ["Sb", "4b", 0.5, 0.5, 0.5]], "relaxed_in": "r²SCAN", "starting_structure": "a calculated one from the Materials Project"}, "ground_state": {"method": "r²SCAN", "program": "dft", "energy_above_hull_meV_per_atom": 0, "magnetic_order": "none"}, "notes_on_the_results": {"notes": ["In r²SCAN the crystal has no gap, so any laser would be in resonance.", "A separate calculation of its harmonic spectrum, by frozen waves, found no imaginary mode at its own wavevectors."]}, "run_times": {"this_property": ["r²SCAN DFPT Γ-point phonons with their ground state (3 atoms, 16×16×16 k-mesh): 88 s on 16 vCPUs (AMD EPYC)."]}}